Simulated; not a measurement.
{"subject": "Diffusion of one W adatom on Ir(111)", "series": ["Adatoms on Ir(111), in which the adatom changes", "W adatoms on metals' close-packed faces, in which the substrate's metal changes"], "substrate": "The cell has Ir₆₄ and one adatom, in 10.84 × 10.84 Å at 60°, and is 22.1 Å high. It was cut from the fcc crystal (a = 3.834 Å in r²SCAN+rVV10), with close-packed rows along x, and its lowest 32 atoms are held. The clean slab was relaxed in each semilocal method, also from one random shake, which found nothing lower by over 0.02 eV. No other reconstruction was tried, whatever the real face does.", "method": {"r²SCAN+rVV10": "Plane-wave PAW in the DFT code, with a cutoff of 570 eV (the middle of a smooth one), 3 × 3 k-points centred on Γ, Gaussian smearing of 0.15 eV extrapolated to zero, and a dipole correction. Sites and saddles were run without spin, unless a test of each found a lower magnetic state. Each site and saddle is converged to 0.03 eV/Å on DFT's own forces, and each saddle's DFT curvature along its path is negative or nearly zero, unless a doubt says otherwise. Forces had an SCF tolerance of 1e-6 eV an atom, which is looser than the default. Each energy had the default, and the program's search for lower electronic states.", "PBEsol": "Converged in the same way at its own lattice constant (-0.1%), with a cutoff of 420 eV. Its points began at r²SCAN+rVV10's, and it had no search of its own for other sites or paths.", "RPBE": "Converged in the same way at its own lattice constant (+1.4%), with a cutoff of 420 eV. Its points began at r²SCAN+rVV10's, and it had no search of its own for other sites or paths.", "search": "The learned potential PET-MAD-S v1.6.0 and then PET-OMAD-S v1.0.0, corrected to this case's 12 r²SCAN+rVV10 points, proposed the structures. From 6 unlike places it found 2 sites and traced 2 paths between sites, and 4 exchanges with one surface atom, of which DFT followed the lowest if it came within about 0.6 eV of the hops. Every energy here is DFT's, but which sites a saddle joins, and the stability of each point in other directions, rest on that corrected potential. An exchange that DFT didn't follow can still end far below the adatom's lowest site.", "left_out": "The energies have no zero-point or thermal part, and no spin–orbit coupling. The cell is neutral, and the surface has no defects but those named."}, "known_errors": ["Against 87 measured barriers on flat faces, mostly of metals, r²SCAN+rVV10's median error is 26% (0.08 eV), more often too high than too low, which misses our mark of 20%. Between cases that share an adatom or a substrate and differ by over 0.1 eV, it has the right order in 169 of 186 pairs, with a mean error of 47% of the mean difference. The measurements have errors too, and those of different laboratories sometimes differ severalfold. On the 67 that all three have, the median errors are 25% in r²SCAN+rVV10, 26% in PBEsol and 19% in RPBE.", "Against 26 measured adsorption energies of metal atoms, nearly all on metals, r²SCAN+rVV10's median error is 26% (0.53 eV; always guessing the measured median gives 15%), and it binds too strongly in 21. That misses our mark of 10%.", "A harder search from other starts, begun on another potential, was made for 24 random cases of this sort. It changed none of 31 barriers by over 0.03 eV, and 2 more had a value in only one of the searches. Rearranged structures are only met by chance, and it met one over 0.1 eV below the usual search's lowest in 1 of those cases. In one its lowest site was 1.6 eV (20%) higher.", "In 15 random cases on flat metals, two more layers with a finer k-mesh and more vacuum changed barriers by a mean of 0.01 eV (2% of their mean size) and at most 0.03 eV, and adsorption energies by a mean of 0.04 eV (1% or less of their mean size) and at most 0.14 eV. In 1 case the larger cell gave no barrier. In one more the two cells' lowest sites were unlike structures, 2.8 eV apart.", "In 11 random cases on flat metals, a wider cell changed barriers by a mean of 0.01 eV (3% of their mean size) and at most 0.07 eV, and adsorption energies by a mean of 0.04 eV (1% of their mean size) and at most 0.11 eV. In one more the two cells' lowest sites were unlike structures, 1.1 eV apart."], "meanings": "An adsorption energy is from the clean slab and the free atom, and is negative where the atom binds. A barrier for hopping is the highest saddle on the lowest route that was found from the adatom's lowest site to a copy of it, less that site's energy. A structure counts as rearranged, and not as a site, if an atom of the slab has left its place, or if the adatom lies over 2 Å below where it would touch the slab from above (by covalent radii).", "energies_eV": {"barrier for hopping, in the easiest direction": {"r²SCAN+rVV10": 0.668, "PBEsol": 0.68, "RPBE": 0.651}, "adsorption energy": {"r²SCAN+rVV10": -6.661, "PBEsol": -7.414, "RPBE": -6.13}}, "agreement_between_methods": ["The barrier for hopping spans 0.029 eV among these 3 methods, or 4% of their mean size.", "The adsorption energy spans 1.284 eV among these 3 methods, or 19% of their mean size.", "They agree on the sign of each energy that more than one of them gives."], "rates_per_second": {"about": "At 25, 100, 250 and 400 °C, for crossing one copy of that saddle from the site that its barrier counts from, by transition-state theory with no tunnelling or recrossing. Every method takes r²SCAN+rVV10's prefactors, which treat the adatom alone, on a held slab, as a quantum harmonic oscillator. The prefactors haven't been checked against measurements, and an error of 0.1 eV in a barrier changes a rate 49-fold at 25 °C and 5.6-fold at 400 °C.", "hopping, in the easiest direction": {"prefactor": "3.0e12, 3.0e12, 3.0e12, 3.0e12 (from vibrations of 3.6, 3.6 and 6.3 THz at the site, and 4.4 and 6.2 THz across the saddle)", "r²SCAN+rVV10": "1.5e1, 2.9e3, 1.1e6, 3.0e7", "PBEsol": "9.6e0, 2.0e3, 8.4e5, 2.4e7", "RPBE": "3.0e1, 4.8e3, 1.6e6, 4.0e7", "fastest_over_slowest": "3.1, 2.5, 1.9, 1.6"}}, "routes_in_r²SCAN+rVV10": {"barrier for hopping, in the easiest direction": "Routes of this height span the whole plane. On the corrected potential one of them has 2 moves, of 1.6 and 1.6 Å, and advances by (1.4, 2.4) Å."}, "sites_and_saddles_in_r²SCAN+rVV10": {"lowest site": {"place": "an hcp hollow (above an atom of the second layer)", "nearest_neighbours_A": "3 Ir at 2.34", "height_over_the_clean_slab's_outermost_atom_A": 1.74, "most_displaced_atom_of_the_slab": "Ir, by 0.18 Å", "adatom's_Bader_charge_e": 0.86, "adatom's_Hirshfeld_moment_muB": 0.0, "change_in_the_work_function_eV": -1.01, "atoms_around_the_adatom_A": "W 0.00 0.00 0.00; Ir 1.46 0.84 -1.62; Ir -1.46 0.84 -1.62; Ir 0.00 -1.69 -1.62; Ir 2.74 -1.58 -1.74; Ir 0.00 3.17 -1.74; Ir -2.74 -1.58 -1.74; Ir 0.00 0.00 -3.90"}, "saddle of the hop": {"energy_over_the_lowest_site_eV": 0.668, "place": "a bridge", "nearest_neighbours_A": "2 Ir at 2.28, 1 Ir at 2.73", "height_over_the_clean_slab's_outermost_atom_A": 1.72, "most_displaced_atom_of_the_slab": "Ir, by 0.21 Å", "adatom's_Bader_charge_e": 0.84, "adatom's_Hirshfeld_moment_muB": 0.0, "change_in_the_work_function_eV": -0.97, "adatom's_rough_share_of_the_motion_along_the_path": 0.88, "atoms_around_the_adatom_A": "W 0.00 0.00 0.00; Ir 0.81 -1.32 -1.67; Ir -0.74 1.36 -1.67; Ir -1.95 -1.13 -1.55; Ir 2.07 1.20 -1.60; Ir 0.73 0.42 -3.88; Ir -0.63 -3.55 -1.72; Ir -3.39 1.23 -1.72; Ir 3.48 -1.16 -1.73; Ir 0.74 3.59 -1.73"}, "other site 1": {"energy_over_the_lowest_site_eV": 0.212, "place": "an fcc hollow (above no atom of the second layer)", "nearest_neighbours_A": "3 Ir at 2.34", "height_over_the_clean_slab's_outermost_atom_A": 1.79, "most_displaced_atom_of_the_slab": "Ir, by 0.21 Å", "adatom's_Bader_charge_e": 0.86, "adatom's_Hirshfeld_moment_muB": 0.0, "change_in_the_work_function_eV": -0.99, "atoms_around_the_adatom_A": "W 0.00 0.00 0.00; Ir -1.46 -0.84 -1.62; Ir 0.00 1.69 -1.62; Ir 1.46 -0.84 -1.62; Ir -2.75 1.59 -1.78; Ir 0.00 -3.18 -1.78; Ir 2.75 1.59 -1.78"}}, "clean_surface": {"work_function_eV": {"r²SCAN+rVV10": 5.57, "PBEsol": 5.57, "RPBE": 5.31}, "top_layer's_d_band_centre_from_the_Fermi_level_eV": {"r²SCAN+rVV10": {"Ir": -2.32}}}, "free_atom": {"moment_muB": {"r²SCAN+rVV10": 6.0, "PBEsol": 6.0, "RPBE": 6.0}, "note": "Each is that method's lowest state, while the real atom has 4 unpaired electrons (by ASE's table)."}, "run_times": ["r²SCAN+rVV10 relaxation of a bulk metal in the DFT code (1 atoms): 12 s on 8 vCPUs (AMD EPYC).", "r²SCAN+rVV10 relaxation of a clean slab (64 atoms): 551 s on 16 vCPUs (AMD EPYC).", "search for sites and paths on the learned potential PET-MAD-S v1.6.0 (65 atoms): 162 s on 8 vCPUs (AMD EPYC).", "r²SCAN+rVV10 single points that steer the search in the DFT code, 2 runs (65 atoms): 360 to 515 s each on 16 vCPUs (Intel Xeon).", "search for sites and paths on the learned potential PET-OMAD-S v1.0.0, corrected to the DFT points so far, 2 runs (65 atoms): 100 to 146 s each on 8 vCPUs (AMD EPYC).", "r²SCAN+rVV10 points that settle a minimum, and its search for lower states, in the DFT code, 2 runs (65 atoms): 728 to 765 s each on 16 vCPUs (AMD EPYC, Intel Xeon).", "r²SCAN+rVV10 points that settle a saddle, and its search for lower states, in the DFT code (65 atoms): 1,254 s on 16 vCPUs (Intel Xeon 6975P-C).", "r²SCAN+rVV10 single point of a clean slab, with the search for lower states, in the DFT code (64 atoms): 474 s on 16 vCPUs (AMD EPYC).", "r²SCAN+rVV10 states of a free atom in the DFT code (1 atoms): 43 s on 8 vCPUs (AMD EPYC).", "r²SCAN+rVV10 single points for the adatom's vibrations in the DFT code, 2 runs (65 atoms): 434 to 679 s each on 16 vCPUs (Intel Xeon, Intel Xeon Platinum 8488C).", "PBEsol relaxation of a bulk metal in the DFT code (1 atoms): 8 s on 8 vCPUs (AMD EPYC).", "PBEsol relaxation of a clean slab, 2 runs (64 atoms): 17 to 185 s each on 16 vCPUs (AMD EPYC).", "PBEsol single point of a clean slab, with the search for lower states, in the DFT code (64 atoms): 175 s on 16 vCPUs (AMD EPYC).", "PBEsol states of a free atom in the DFT code (1 atoms): 13 s on 8 vCPUs (AMD EPYC).", "PBEsol points that settle a minimum, and its search for lower states, in the DFT code, 2 runs (65 atoms): 391 to 607 s each on 16 vCPUs (Intel Xeon).", "PBEsol points that settle a saddle, and its search for lower states, in the DFT code (65 atoms): 342 s on 16 vCPUs (Intel Xeon).", "RPBE relaxation of a bulk metal in the DFT code (1 atoms): 9 s on 8 vCPUs (AMD EPYC).", "RPBE relaxation of a clean slab, 2 runs (64 atoms): 16 to 190 s each on 16 vCPUs (AMD EPYC).", "RPBE single point of a clean slab, with the search for lower states, in the DFT code (64 atoms): 210 s on 16 vCPUs (AMD EPYC).", "RPBE states of a free atom in the DFT code (1 atoms): 13 s on 8 vCPUs (AMD EPYC).", "RPBE points that settle a minimum, and its search for lower states, in the DFT code, 2 runs (65 atoms): 426 to 490 s each on 16 vCPUs (AMD EPYC, Intel Xeon 6975P-C).", "RPBE points that settle a saddle, and its search for lower states, in the DFT code (65 atoms): 362 s on 16 vCPUs (Intel Xeon)."]}